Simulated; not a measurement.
{"formula": "Sr5Zn2Bi", "space_group": "I4/mcm", "property": "magnetic ground state among collinear orders", "method": {"name": "r²SCAN", "program": "dft", "known_error": "On metals with no moment on V to Ni or in an f shell in our tests, it told rightly whether a magnet has a net moment or is an antiferromagnet in 4 of 7, gave moments to 7 of 18 that have no magnetic order, and made weak magnets' moments several times too large. Its competing phases and elements may have used any of our builds. Put on one zero, their energies agreed within 0.13 meV per atom in nine of ten, but about one magnetic run in fifty ended in another state."}, "notes": ["The moments are spins alone, and a site's is that within a sphere whose radius is about 0.4 of its atom's shortest bond.", "A label such as Sr1 counts that element's sites, in the structure's order.", "The values with spin–orbit coupling rest on a further run, with no atom moved and the spins started along c. All the others leave it out.", "The polarisation is averaged over about 0.1 eV.", "r²SCAN can give a metal moments that are too large, or that the real one lacks, and can choose the wrong order."], "caution": "Some of these results are doubtful; see the notes after them.", "structure": {"cell": {"a": 8.464, "c": 16.22}, "sites": [["Sr", "4c", 0, 0, 0], ["Sr", "16l", 0.1715, 0.6715, 0.1434], ["Zn", "8h", 0.3919, 0.8919, 0], ["Bi", "4a", 0, 0, 0.25]], "relaxed_in": "r²SCAN", "starting_structure": "a calculated one from the Alexandria database"}, "values": {"magnetic_order": "ferromagnetic", "kind_of_order_is_decided_in_this_method": false, "net_moment_μB_per_formula_unit": 1.85, "magnetisation_T": 0.074, "site_moments_μB": {"Sr1": 0.05, "Sr2": 0.09, "Bi": 0.03}, "spin_polarisation_at_fermi_level_percent": 44, "with_spin_orbit": {"net_spin_moment_μB_per_formula_unit": 2.07}, "without_it_on_the_same_k_points": {"net_spin_moment_μB_per_formula_unit": 2.08}, "list_of_orders": [{"order": "parallel spins", "energy_meV_per_magnetic_atom": 0}, {"order": "no moments", "energy_meV_per_magnetic_atom": 26}]}, "ground_state": {"method": "r²SCAN", "program": "dft", "energy_above_hull_meV_per_atom": 24}, "notes_on_the_results": {"notes": ["By their coarse meshes of k-points, the list's energies can be several meV off.", "The magnetic order is undecided, since the lowest states are too close to rank with confidence. One of them has a net moment of 0.4 μB per formula unit, and the values are for another.", "This is the lowest state found from seven collinear starts. The list's distances and energies, per Sr, are from rougher runs with fewer k-points, on the structure relaxed from parallel spins. With the two compared states relaxed and with the full k-points, the best other state lies 18.4 meV per Sr higher. Most of the moment lies outside the spheres of the atoms that count as magnetic, so these energies aren't couplings between those atoms' spins."]}}